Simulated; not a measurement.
{"formula": "TlNpVO6", "space_group": "C2", "property": "band gap", "method": {"name": "HSE06, without phonons or spin–orbit coupling", "program": "dft", "known_error": "We have no test on such magnets, and in our tests on four magnetic dioxides of actinides HSE06 missed the measured gap by 0.3 eV on average."}, "notes": ["Spin–orbit coupling, which is left out, may narrow this gap.", "In our tests on 202 insulators with thallium, it took 0.15 eV off the gap in the median, and up to 1.0.", "Coordinates of k are in the reciprocal axes of the conventional cell.", "The remaining notes are on the crystal's structure and ground state.", "A partly filled 5f shell has several states in r²SCAN, and a calculation can end in one that is up to 0.1 eV per atom above the lowest, with another gap and another ranking of the magnetic orders.", "The ground state's moments on neptunium are the spins alone, without the orbital moments that spin–orbit coupling brings. The real moments on neptunium, and their order, may be quite different, or they may vanish.", "r²SCAN puts the filled 5f levels of neptunium too high and the empty ones too low, so the real gap may be much wider than r²SCAN's, as it was by 1.5 to 2 eV in our tests of three dioxides.", "r²SCAN can choose the wrong magnetic order, or give one to a crystal that really has none."], "caution": "The crystal's structure or ground state is in some doubt; see the notes after the results.", "structure": {"cell": {"a": 4.992, "b": 11.118, "c": 5.958, "beta": 96.05}, "sites": [["Tl", "2a", 0, 0, 0], ["Np", "2b", 0, 0.7067, 0.5], ["V", "2b", 0, 0.4271, 0.5], ["O", "4c", 0.1428, 0.5296, 0.3374], ["O", "4c", 0.254, 0.7073, 0.7329], ["O", "4c", 0.2437, 0.8473, 0.3473]], "relaxed_in": "r²SCAN", "starting_structure": "a calculated one from the Alexandria database"}, "values": {"band_gap_eV": 3.21, "gap_type": "direct", "valence_top_at": "zone-boundary point k = (0, 0, 0.5)", "conduction_bottom_at": "zone-boundary point k = (0, 0, 0.5)", "least_direct_gap_eV": 3.21, "band_gap_with_spin_orbit_eV": null, "sizes_of_the_largest_moments_within_atomic_spheres_μB": {"Np": 0.81}}, "ground_state": {"method": "r²SCAN", "program": "dft", "energy_above_hull_meV_per_atom": 15, "band_gap_eV": 1.22, "band_gap_with_spin_orbit_eV": 0.95, "magnetic_order": "ferromagnetic", "kind_of_order_is_decided_in_this_method": false}, "notes_on_the_results": {"notes": ["Both edges belong to the majority spin.", "The valence bands are as high at a point near k = (0.4, 0, −0.4), to within 0.01 eV.", "HSE06 with spin–orbit coupling isn't set up here for magnets. The change that the coupling makes in r²SCAN would leave a gap of 2.94 eV, but what it does to this partly filled shell there needn't hold in HSE06.", "The remaining notes are on the crystal's structure and ground state.", "The magnetic order is undecided, since the lowest states are too close to rank with confidence.", "The gap depends on the order: in r²SCAN and on the same k-points, another state, with opposed spins and no net moment, has a gap that is 0.10 eV wider."]}, "run_times": {"this_property": ["HSE06 single point with band energies, 2 runs (9 atoms, 45 k-points, bands at 5 k-points, spin-polarised): 2.8 to 2.9 min each on 16 vCPUs (Intel Xeon).", "PBEsol+U single point, 2 runs (9 atoms, 3×3×3 k-mesh, spin-polarised): 20 to 22 s each on 4 vCPUs (Intel Xeon).", "PBEsol+U search for the lowest filling of the orbitals (9 atoms, 3×3×3 k-mesh, spin-polarised, light settings): 94 s on 4 vCPUs (Intel Xeon).", "Together these used 1.7 vCPU-hours."]}}